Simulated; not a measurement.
{"formula": "Th3HgC", "space_group": "Pm-3m", "property": "optical response and colour of a metal", "method": {"name": "r²SCAN", "program": "dft", "known_error": "In our tests on 21 metals, its reflectance near 633 nm missed the measured one by 4 percentage points in the median, but by 19 to 28 in copper, TiN and AuAl₂, and in an earlier test by 38 in VN."}, "notes": ["The spectrum is that of independent particles, without local fields or spin–orbit coupling. The free electrons' damping isn't calculated, but taken as 0.1 eV. The transitions between bands are smeared by 0.1 eV, and their lifetimes, which would smooth peaks and dips, are left out.", "A reflectance is a flat surface's at normal incidence, and the colour is that of its mirror reflection in daylight. They and ε are means over polarisations. The film is free-standing and has that mean ε, and the sunlight is AM1.5G. The sphere is far smaller than the wavelength, and a value for a range is a mean over photon energy.", "The lowest plasmon is taken as the first energy at which ε₁ rises through zero with an ε₂ under 2, or under 5 if that zero is sharp. The strongest peak of energy loss can lie far higher. Over 8 eV ε₁ often grazes zero, so the plasmon can be many eV wide, and another zero could have counted. Its energy hasn't been tested against measurement."], "caution": "The crystal's structure or ground state is in some doubt; see the notes after the results.", "values": {"unscreened_plasma_energy_of_free_electrons_eV": 4.42, "lowest_plasmon_eV": 9.25, "interband_onset_eV": null, "reflectance_percent": {"450 nm": 59, "550 nm": 63, "633 nm": 61, "650 nm": 61}, "permittivity_at_633_nm": {"ε1": -4.6, "ε2": 25}, "interband_ε2": {"0.5 eV": 56, "0.75 eV": 27, "1 eV": 29, "1.25 eV": 30, "1.5 eV": 30, "2 eV": 25, "3 eV": 9.2, "5 eV": 6.9}, "plasmonic_quality_−ε1/ε2_at_633_nm": 0.18, "colour_CIELAB": {"L*": 83, "a*": -3, "b*": 3, "C*": 4}, "sunlight_absorbed_by_an_opaque_piece_percent": 39, "daylight_through_a_10_nm_film_percent": 20, "absorption_of_a_small_sphere_in_water_um2_per_um3": {"400 to 700 nm": 18, "700 to 1350 nm": 4.6}, "mean_interband_ε2_from_800_to_2500_nm": 32}, "structure": {"cell": {"a": 5.071}, "sites": [["Th", "3c", 0, 0.5, 0.5], ["Hg", "1a", 0, 0, 0], ["C", "1b", 0.5, 0.5, 0.5]], "relaxed_in": "r²SCAN", "starting_structure": "a calculated one, made by putting other elements into a structure from the Materials Project or the Crystallography Open Database and relaxing it with the learned potential PET-OMat"}, "ground_state": {"method": "r²SCAN", "program": "dft", "energy_above_hull_meV_per_atom": 72, "magnetic_order": "none"}, "notes_on_the_results": {"notes": ["The mean ε₁ first rises through zero at 0.97 eV, but with an ε₂ of 31 that is too damped to count as a plasmon. The lowest zero that is sharp, or has little loss, is the plasmon at 9.25 eV.", "Up to 8 eV, the mean ε₂ of the transitions between bands has local peaks of 59 at 0.4 eV, 9.9 at 4.6 eV, 10 at 5.7 eV and 3.9 at 7.4 eV. It is already over 1 at 0.3 eV, the lowest energy that is looked at, so no onset is given. A clear window, in which it stays under 1 just above the plasmon, is looked for only where the plasmon lies under 5 eV.", "Between 0.5 and 5 eV, a small sphere of it in water absorbs with its most prominent peak at 3.40 eV, where its cross-section for each volume is 53 μm² per μm³ and ε is −1.8 + 6.5i. The sphere's plasmon needs ε₁ near −3.5 and a small ε₂.", "The remaining notes are on the crystal's structure and ground state.", "The crystal lies 72 meV per atom above another structure of this formula, one from OQMD in space group Cmcm."]}, "run_times": {"this_property": ["r²SCAN single point with independent-particle optics (5 atoms, 500 k-points, 104 bands, k·p interpolation between the k-points): 58 s on 4 vCPUs (Intel Xeon)."]}}